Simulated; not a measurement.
{"formula": "K2Cd(SeCN)4·2H2O", "space_group": "C2/c", "property": "band gap under pressure", "method": {"name": "r²SCAN+rVV10, from cells of slightly less and more volume with the shape and atoms relaxed, at 0 K", "program": "dft", "known_error": "In our tests of r²SCAN on nine mostly stiff crystals without moments, the gap's dE/d ln V was on average 1.0 eV from the measured one and its dE/dP 7 meV per GPa, though a soft crystal's error per GPa can be many times that."}, "notes": ["The remaining notes are on the crystal's structure and ground state.", "The gap in r²SCAN+rVV10 is typically 20 to 30% too narrow, by our tests."], "values": {"gap_slope_with_pressure_meV_per_GPa": -86.6, "gap_slope_with_log_volume_eV": 1.24, "least_direct_gap_slope_with_log_volume_eV": 1.21, "hydrostatic_bulk_modulus_GPa": 14.3}, "structure": {"cell": {"a": 21.472, "b": 4.297, "c": 17.79, "beta": 112.39}, "sites": [["K", "8f", 0.1777, 0.0718, 0.0536], ["Cd", "4e", 0, 0.5474, 0.25], ["C", "8f", 0.0624, 0.325, 0.6025], ["C", "8f", 0.1558, 0.3494, 0.386], ["O", "8f", 0.2389, 0.3404, 0.7878], ["N", "8f", 0.1101, 0.4311, 0.5958], ["N", "8f", 0.1861, 0.4564, 0.4499], ["H", "8f", 0.1907, 0.3589, 0.7717], ["H", "8f", 0.2458, 0.1486, 0.7609], ["Se", "8f", 0.0095, 0.1469, 0.885], ["Se", "8f", 0.1098, 0.1831, 0.2866]], "relaxed_in": "r²SCAN+rVV10", "starting_structure": "a measured one from the Crystallography Open Database"}, "ground_state": {"method": "r²SCAN+rVV10", "program": "dft", "energy_above_hull_meV_per_atom": 232, "band_gap_eV": 3.33, "magnetic_order": "none"}, "notes_on_the_results": {"notes": ["With 2% less and more volume (steps of 0.02 in ln V), and the shape and atoms relaxed, the pressure changes by +0.30 and −0.27 GPa, which is a bulk modulus of 14.3 GPa. Each 1% of volume changes a by 0.21%, b by 0.44% and c by 0.35%, and the angles too.", "The r²SCAN+rVV10 gap changes by −25 meV when squeezed and by +25 meV when stretched, so dE/d ln V is 1.24 eV and dE/dP is −86.6 meV per GPa.", "The least direct gap changes by −24 meV when squeezed and by +24 meV when stretched, so its dE/d ln V is 1.21 eV and its dE/dP is −84.3 meV per GPa."]}, "run_times": {"this_property": ["r²SCAN+rVV10 relaxation in a fixed cell, 7 runs (42 atoms, 54 k-points): from 31 s (3 steps) to 99 s (9 steps) on 16 vCPUs, summing to 6.3 min.", "r²SCAN+rVV10 single point with band energies, 3 runs (42 atoms): from 15 s (24 k-points, bands at 27 k-points) to 22 s (20 k-points, bands at 27 k-points) on 16 vCPUs (AMD EPYC), summing to 58 s.", "Together these used 1.9 vCPU-hours."]}}